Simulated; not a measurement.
{"formula": "Pd5Ge", "space_group": "C2/m", "property": "orbital make-up of the electronic states", "method": {"name": "r²SCAN, with Löwdin's projections of the states", "program": "our DFT code", "known_error": "In our tests on 61 crystals, our DFT code and VASP agreed within 0.05 eV on a centre and 1 point on a share nine times in ten, but another choice of orbitals often changes a share by 10 to 60% of itself, and typically moves a centre by 0.1 eV, or by 0.3 for an early metal's d and 0.7 for a metal's p."}, "notes": ["Our DFT code projects the states on free atoms' orbitals, made orthogonal by Löwdin's method, and our own script averages over energy, so counts and shares are approximate.", "A shell's centre is the mean energy of the middle 80% of its filled states, over all its element's atoms, and its marks are the means around their 10% and 90% points. Its count includes its share of the bonds, so a formally empty shell has one too.", "Energies are from the Fermi level, and states are counted down to −12 eV, or −17 for Ge 4s and Ge 4p. A shell may have gaps between its marks, so its centre is a mean and needn't be a level. Weight in a distant band can pull a mark far out, and the centre too.", "Densities of states are of both spins, and are converged to about 5%, except beside narrow peaks and in dips. Those at the Fermi level are averaged over about 0.1 eV, so beside a steep edge they take in its tail.", "The rest of the states lies in shells that aren't named, such as most elements' outer s, or in no orbital, as between the atoms. Most metals' empty p shells aren't projected on, so their neighbours' counts and shares take in part of that weight."], "caution": "The crystal's structure or ground state is in some doubt; see the notes after the results.", "values": {"filled_shells": {"Pd 4d": {"electrons_per_atom": 9.3, "centre_eV": -2.68, "lower_mark_eV": -4.8, "upper_mark_eV": -0.8}, "Ge 4s": {"electrons_per_atom": 1.4, "centre_eV": -9.39, "lower_mark_eV": -10.3, "upper_mark_eV": -2.6}, "Ge 4p": {"electrons_per_atom": 2.6, "centre_eV": -4.4, "lower_mark_eV": -5.8, "upper_mark_eV": -1.4}}, "states_at_the_fermi_level_per_eV_per_atom": 0.54, "mean_states_per_eV_per_atom_in_ranges_from_the_fermi_level": {"−1.5 to 0 eV": 1.47, "−0.3 to 0 eV": 0.64, "0 to 0.3 eV": 0.48, "0 to 1.5 eV": 0.36}, "shares_at_the_fermi_level_percent": {"Pd 4d": 75, "Ge 4p": 8, "Ge 4s": 4, "the rest": 12}, "states_at_the_fermi_level_per_eV_per_atom_of_its_element": {"Pd 4d": 0.49, "Ge 4s": 0.14, "Ge 4p": 0.28}}, "structure": {"cell": {"a": 9.028, "b": 4.262, "c": 5.405, "beta": 120.54}, "sites": [["Pd", "2a", 0, 0, 0], ["Pd", "4i", 0.309, 0, 0.6758], ["Pd", "4i", 0.3573, 0, 0.2085], ["Ge", "2c", 0, 0, 0.5]], "relaxed_in": "r²SCAN", "starting_structure": "a calculated one from the Open Quantum Materials Database"}, "ground_state": {"method": "r²SCAN", "program": "our DFT code", "energy_above_hull_meV_per_atom": 38, "magnetic_order": "none"}, "notes_on_the_results": {"notes": ["Within 1.5 eV of the Fermi level the density of states, per eV and atom and averaged over about 0.1 eV, is highest (2.09) at −1.05 eV. Within 1.5 eV of the Fermi level it is lowest (0.25) at +1.30 eV.", "The remaining notes are on the crystal's structure and ground state.", "The crystal's relaxation moved far from the starting structure.", "The crystal lies 38 meV per atom above another structure of this formula, one from the Materials Project in space group C2/m too but with its atoms arranged differently."]}, "run_times": {"this_property": ["Our DFT code, r²SCAN single point with density of states (6 atoms, 800 k-points, 4,536-point k-mesh for the density of states): 34 s on 16 vCPUs (AMD EPYC)."]}}